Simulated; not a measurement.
{"step": "Al(N(CH3)2)(dmap)* → Al(N(CH3)2)* + dmap*", "abbreviations": {"dmap": "1-dimethylamino-2-propoxide, C5H12NO"}, "face": "θ-CuAl₂(101)", "about": "Part of a network of reactions for the thermal atomic layer deposition of CuAl2 on itself. The slab was cut from the crystal at rev-vdW-DF2's lattice (a = 6.044, c = 4.870 Å), and is 6.3 Å thick, with its lowest 42% of atoms held and Al and Cu outermost. In rev-vdW-DF2 its surface energy is 20% above that of the lowest face that was tried, (001), at chemical potentials midway between those of the film's equilibria with its two neighbouring solids. In rev-vdW-DF2's tests of this slab with Cl, CO and an adatom, a finer k-mesh than the energies' moved an energy of adsorption by up to 0.03 eV (2.5%), a wider cell (where the site was the same) by 0.01 eV (1.1%), and more held layers by 0.11 eV (10.4%), where the percentages are of those energies' mean size. By rev-vdW-DF2's static energies this ending would take up more Al even at the film's Al-poor limit, so a lone fragment here binds to a face that would probably be partly covered. The film is taken to be this form of the crystal, though it may grow in another, or be amorphous.", "method": "Plane-wave PAW DFT in our DFT code. rev-vdW-DF2 made the structures and vibrations, from starts that learned potentials proposed, and r²SCAN+rVV10, optB88-vdW and RPBE are single points on those structures. optB88-vdW is close kin to rev-vdW-DF2, so their agreement shows little, and RPBE has no dispersion, so it binds large fragments too weakly. A star marks what is adsorbed. Each fragment is alone in its cell on a clean face, where a film that grows is crowded and rough. Energies are electronic, with no zero-point energy unless they say so. The slab is Al64Cu32, with its lowest 40 atoms held, in a cell of 1.88 nm² by 25 Å, with a dipole correction. Its k-mesh is 2×2 shifted for structures and 2×2 shifted for energies, which are extrapolated from a Gaussian smearing of 0.2 eV. Each energy had a search for lower electronic states. rev-vdW-DF2's also tested for a magnet, and the other methods have spin only where it found one. Wavenumbers are with the slab held still, so by the reduced mass the stretch of a bond to one of its atoms is too low, by up to about half where that atom is much the lighter. Reactants and products are each at their lowest found, and apart, from runs that aren't among those timed here. Atoms count as bonded within 1.22 times the sum of their covalent radii plus 0.1 Å, and hollows of different stacking aren't told apart.", "search": "The learned potential PET-MAD began 32 scans, and refined the lowest, which it also tried at 24 other places. Another learned potential climbed from 32 copies of the lowest tops. DFT tried 4 of the lowest paths, and a lower one may exist. Moves between sites and conformers are taken to be faster than the step. One calculator jumped between all these structures, which is the likely cause of any warning on its trajectory's energy.", "known_errors": ["Against 15 barriers of small molecules on Ru, Rh, Ir and NiAl, derived from measurements (three are those of functionals that match molecular beams, one of them RPBE), the mean absolute error was 0.41 eV (46% of the mean size) in rev-vdW-DF2, 0.50 (55%) in r²SCAN+rVV10, 0.35 (39%) in optB88-vdW and 0.16 (18%) in RPBE. On average rev-vdW-DF2 put the 7 from the gas 0.56 eV (77%) too low, the 5 splittings on the surface 0.29 eV (31%) too low and the 3 recombinations 0.28 eV (22%) too high. In rev-vdW-DF2, 29 differences between them of over 0.2 eV (0.87 on average) were 58% off, and 86% had the right sign. So rev-vdW-DF2 missed our pass mark (0.2 eV and 25%, with differences under 50% off and 85% right in sign). RPBE met it. Trends between faces are barely tested. No measured case had a halogen, a precursor or a large ligand, or was on Mo or a silicide.", "In all 26 whole reactions that were checked against tabulated enthalpies (of metal halides, carbonyls and RuO₄), all four methods put the way from the gaseous precursor to the film too far uphill, by a mean 1.6 to 1.9 eV a molecule (47% to 57% of the mean size). Their spread doesn't show this error, and how it's shared among the steps is unknown.", "A random 162 steps were searched again on PET-MAD alone, about three times as hard and from another seed. In rev-vdW-DF2 its top was over 0.1 eV lower (about 14% of a typical barrier) in 24, and that much higher in 11. Only 10 of the lower ones were converged saddles that lead to the products, and those were at most 0.5 eV lower.", "As a test of the program alone, VASP made r²SCAN+rVV10 single points on the same structures for 1099 steps of smaller fragments without spin. Its barriers differed from our DFT code's by a mean 0.004 eV (0.6% of their mean size), and by at most 0.03."], "outcome": "The top is a saddle that was converged on DFT's forces, with a negative curvature along its mode. DFT relaxations from its two sides gave the structures before and after it. Those could stop at 0.05 eV/Å, so either may be a shelf and no true minimum. It's the highest point of a path of several stages, not all of which DFT followed.", "top_above_the_reactants_eV": {"rev-vdW-DF2": 1.48, "r²SCAN+rVV10": 1.66, "optB88-vdW": 1.46, "RPBE": 1.11, "range": "0.55 eV, 39% of their mean size (0.20 eV without RPBE)"}, "reaction_energy_eV": {"rev-vdW-DF2": 0.41, "r²SCAN+rVV10": 0.45, "optB88-vdW": 0.46, "RPBE": 0.48, "range": "0.07 eV, 16% of their mean size (0.05 eV without RPBE)", "signs": "agree"}, "rates": {"about": "By transition-state theory, at kT/h over the highest in free energy of the top and the two sides, with no tunnelling, diffusion or count of equivalent paths. Where two fragments meet, a constant is per site, and is to be multiplied by both coverages. The adsorbate's atoms vibrate harmonically on a rigid slab, with imaginary modes and those under 50 cm⁻¹ raised to that, which understates the entropy of what is loosely bound.", "°C": [200, 300, 400], "forward": {"rev-vdW-DF2_zero_point_change_to_the_top_eV": -0.08, "rev-vdW-DF2_prefactor_over_the_top_at_300_°C_per_s": "1.4e+14", "log10_rate_constant_per_s": {"rev-vdW-DF2": [-0.8, 1.9, 3.8], "r²SCAN+rVV10": [-2.7, 0.3, 2.4], "optB88-vdW": [-0.6, 2.0, 3.9], "RPBE": [3.1, 5.1, 6.5], "range": [5.8, 4.8, 4.1], "range_without_RPBE": [2.1, 1.7, 1.5]}}, "backward": {"rev-vdW-DF2_zero_point_change_to_the_top_eV": -0.05, "rev-vdW-DF2_prefactor_over_the_top_at_300_°C_per_s": "8.8e+13", "log10_rate_constant_per_s": {"rev-vdW-DF2": [3.1, 5.0, 6.4], "r²SCAN+rVV10": [1.6, 3.8, 5.3], "optB88-vdW": [3.8, 5.6, 6.9], "RPBE": [7.8, 8.9, 9.7], "range": [6.2, 5.1, 4.4], "range_without_RPBE": [2.2, 1.8, 1.6]}}}, "in_rev-vdW-DF2": {"apart": {"Al(N(CH3)2)(dmap)*": "Al to 1 Al and 1 Cu; O to 1 Al; N to 1 Al", "Al(N(CH3)2)*": "Al to 5 Al and 1 Cu; N to 1 Al", "dmap*": "O to 2 Al; N to 1 Al"}, "along_the_path": {"before": {"eV_against_the_top_on_the_structures_mesh": -0.57, "parting_Al1–N12_Å": 2.12, "bonded": "Al to 3 Al and 1 Cu; O to 1 Al; N to 1 Al"}, "top": {"eV_against_the_top_on_the_structures_mesh": 0.0, "parting_Al1–N12_Å": 3.09, "bonded": "Al to 3 Al and 1 Cu; O to 1 Al and 1 Cu"}, "after": {"eV_against_the_top_on_the_structures_mesh": -0.26, "parting_Al1–N12_Å": 4.55, "bonded": "Al to 5 Al and 1 Cu; O to 1 Al and 1 Cu"}}, "at_the_top": {"bonds_to_the_slab_Å": {"Al1–Cu(s)": [2.43], "Al1–Al(s)": [2.72, 2.94, 2.97], "O8–Al(s)": [1.76], "O8–Cu(s)": [2.22]}, "own_bonds_Å": {"C2–C6": 1.52, "C6–O8": 1.43, "C6–C9": 1.53, "C9–N12": 1.48, "N12–C13": 1.46, "N12–C17": 1.47, "Al1–N25": 1.82, "C21–N25": 1.45, "N25–C26": 1.45}, "bader_charge_e": -0.32, "bader_charges_e": {"Al1": 1.29, "C2": 0.02, "C6": 0.51, "O8": -1.35, "C9": 0.31, "N12": -0.96, "C13": 0.31, "C17": 0.32, "C21": 0.34, "N25": -1.39, "C26": 0.34}, "work_function_eV": {"clean": 4.58, "with_it": 3.93}, "d_band_centre_of_the_bonded_atoms_when_clean_eV": -3.3, "largest_move_of_a_slab_atom_Å": 0.55, "wavenumbers_cm-1": "49i 43 51 57 60 81 85 103 110 135 147 156 186 198 204 246 248 268 295 297 306 323 353 366 379 415 469 490 531 599 813 866 894 931 957 1012 1028 1047 1057 1070 1077 1085 1115 1119 1142 1150 1181 1238 1242 1259 1299 1339 1350 1364 1386 1389 1410 1411 1415 1421 1425 1426 1434 1437 1439 1443 1447 1453 1462 2833 2838 2842 2845 2851 2870 2883 2910 2928 2935 2963 2972 2977 2982 3003 3015 3015 3048", "structure_Å": "Al1 0.00 0.00 1.32; C2 3.87 -4.22 3.05; H3 3.96 -4.36 4.14; H4 4.29 -5.10 2.55; H5 4.46 -3.34 2.76; C6 2.41 -4.05 2.64; H7 1.85 -4.95 2.94; O8 2.32 -3.99 1.21; C9 1.81 -2.83 3.34; H10 1.94 -3.02 4.42; H11 2.41 -1.93 3.09; N12 0.39 -2.51 3.07; C13 -0.43 -3.69 2.81; H14 -1.47 -3.37 2.65; H15 -0.42 -4.41 3.66; H16 -0.09 -4.21 1.90; C17 -0.16 -1.79 4.22; H18 -1.18 -1.45 4.00; H19 0.45 -0.91 4.45; H20 -0.20 -2.44 5.13; C21 -0.74 1.85 3.40; H22 -0.85 1.57 4.47; H23 -1.71 1.68 2.91; H24 -0.52 2.93 3.36; N25 0.30 1.08 2.75; C26 1.60 1.29 3.37; H27 2.38 0.70 2.85; H28 1.60 0.99 4.44; H29 1.90 2.36 3.33; Al(s) -0.31 -2.11 -0.75; Cu(s) 1.72 -0.61 -0.29; Al(s) 1.81 1.87 -0.05; Al(s) -2.38 0.24 0.02; Cu(s) 2.21 -5.66 -0.25; Al(s) 2.58 -2.84 -0.09"}}, "notes": ["Whatever has over nine atoms other than H is in a wider cell than the rest. Each energy is taken against its own cell's clean slab."], "run_times": ["a search for a fragment's poses with the learned potential PET-MAD (125 atoms): 915 s on 16 vCPUs (AMD EPYC).", "a search for a step's saddles with the learned potential PET-MAD (125 atoms): 2,069 s on 16 vCPUs (Intel Xeon).", "rev-vdW-DF2 search for a saddle and its ends in our DFT code, with the learned potential PET-MAD choosing the steps, 2 runs (125 atoms): 1,204 to 1,693 s each on 16 vCPUs (AMD EPYC).", "rev-vdW-DF2 relaxation of a slab in our DFT code (96 atoms): 142 s on 16 vCPUs (Intel Xeon).", "rev-vdW-DF2 single point on a slab in our DFT code, with a search for lower electronic states, 3 runs (96 to 125 atoms): 40 to 218 s each on 16 vCPUs (Intel Xeon).", "r²SCAN+rVV10 single point on a slab in our DFT code, with a search for lower electronic states, 2 runs (96 to 125 atoms): 136 to 408 s each on 16 vCPUs (Intel Xeon).", "optB88-vdW single point on a slab in our DFT code, with a search for lower electronic states, 2 runs (96 to 125 atoms): 31 to 50 s each on 16 vCPUs (AMD EPYC).", "RPBE single point on a slab in our DFT code, with a search for lower electronic states, 2 runs (96 to 125 atoms): 27 to 40 s each on 16 vCPUs (AMD EPYC).", "searches for saddles and their ends with a learned potential, and not DFT (125 atoms): 31 s on one shared H100.", "rev-vdW-DF2 force constants of an adsorbate by finite differences in our DFT code, 5 runs (125 atoms): 666 to 2,523 s each on 16 vCPUs (AMD EPYC, Intel Xeon)."]}